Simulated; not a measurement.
{"formula": "ZnSnO3", "space_group": "R3c", "property": "point defect", "of": {"defect": "interstitial Zn"}, "method": {"name": "HSE06 supercell at one k-point, with the atoms held where r²SCAN left them after a search in PBEsol, and corrected for its size", "program": "VASP 6.6.1, with our DFT code for the band gap and the permittivities, and pydefect 0.10.1 for the correction", "known_error": "This sort of defect wasn't checked systematically, but donors' levels deeper than 0.1 eV were 0.3 eV from measured ones on average, and anion vacancies' 0.5 eV."}, "notes": ["Charges from +2 to 0 were calculated, in a supercell of 80 atoms whose images lie 10.5 Å apart. There, at one mean-value k-point, away from Γ, VASP relaxed six defect structures with PBEsol, and then, with r²SCAN, the best at each charge that the defect held. A relaxation stops, often at its first step in the second functional, once it is predicted to gain under 4 meV more in the first or 8 meV in the second, and that gain is counted. One that runs out of steps may have up to 50 meV left. The size correction (after Kumagai and Oba) uses a static permittivity of 13 to 22 by axis.", "Only its likeliest places were calculated, so a lower one may have been missed. Only the nearest neighbours are listed, so longer bonds may be left out.", "The remaining notes are on the crystal's structure and ground state.", "The gap of an oxide of Zn, Cd, In or tetravalent Sn in r²SCAN is often half the real one."], "caution": "Some of these results are doubtful; see the notes after them.", "values": {"host_band_gap_eV": 3.14, "stable_charges": [2, 1, 0], "further_charges_may_be_stable": true, "transition_levels": [{"charges": "+2/+1", "above_valence_band_eV": 3.09, "below_conduction_band_eV": 0.05, "kind": "shallow donor"}, {"charges": "+1/0", "above_valence_band_eV": 3.13, "below_conduction_band_eV": 0.01, "kind": "shallow donor"}]}, "structure": {"cell": {"a": 5.27, "c": 14.02}, "sites": [["Zn", "6a", 0, 0, 0], ["Sn", "6a", 0, 0, 0.2179], ["O", "18b", 0.0358, 0.3569, 0.2876]], "relaxed_in": "r²SCAN", "starting_structure": "a calculated one from the Materials Project"}, "ground_state": {"method": "r²SCAN", "program": "our DFT code", "energy_above_hull_meV_per_atom": 32, "magnetic_order": "none"}, "notes_on_the_results": {"notes": ["VASP then ran HSE06 on two of the defect's structures and on the perfect cell, with the atoms held. Those are the states that were stable in r²SCAN or might become so, and the hybrid hasn't tested any other charge. The valence-band top is the perfect cell's highest level, moved by r²SCAN's step from its k-point to the true top, and the gap of 3.1 eV is HSE06's by our DFT code. These values leave out spin–orbit coupling, which hardly changes the ground state's gap.", "As the Fermi level rises through the gap, the defect's charge goes from +2 to +1, then 0. (+2/+1) is shallow: no deeper state of its electron was found, and a hydrogen-like model with a calculated band mass of 0.23 free-electron masses binds it by roughly 0.054 eV. (+1/0) is shallow: no deeper state of its electron was found, and a hydrogen-like model with a calculated band mass of 0.23 free-electron masses binds it by roughly 0.013 eV. No negative state was found to be stable in the gap.", "Counting from the valence-band top, the study from r²SCAN's energies, in the same gap, has (+2/+1) shallow, about 0.054 eV from the conduction-band bottom by a hydrogen-like model; (+1/0) shallow, about 0.013 eV from the conduction-band bottom by a hydrogen-like model.", "At a charge of +2, it has 6 O at 2.08 to 2.11 Å and 1 Zn at 2.30 Å.", "In HSE06 some of the charge is in a band at a charge of +1, so that state is left out.", "No run was made at a negative charge, since the search stops where PBEsol shows no level of the defect's own for more electrons, so such a state isn't ruled out.", "These further numbers aren't settled. A state at a charge of +1 isn't counted, since some of the charge is in a band. If it is counted, then by HSE06's own states, at +2 and +1, (+2/+1) lies 0.58 eV inside the conduction band. The energy of so spread an electron depends on the cell. At its one k-point, the perfect crystal's lowest empty level lies 1.11 eV above the conduction-band bottom, and the electron gains up to 0.15 eV by exchange with itself.", "A shallow level's depth isn't the hybrid's own, since the model takes its mass and permittivity from the study in r²SCAN. HSE06 often makes so wide a gap too narrow, by a few tenths of an eV or, in the widest, by over 2 eV, so levels may lie further from one edge or both than is given, and one just inside the true gap may be missed.", "The remaining notes are on the crystal's structure and ground state.", "Only estimates put some other structures of this formula higher, so one may still be lower. They rest partly on a stored DFT result in VASP's r²SCAN+rVV10, shifted by a fit to the scale of our DFT code's r²SCAN, and partly on a structure that a learned potential relaxed, and DFT didn't."]}, "run_times": {"this_property": ["Our DFT code, r²SCAN single point (10 atoms, 108 k-points): 4 s on 4 vCPUs (AMD EPYC).", "Our DFT code, HSE06 single point (10 atoms, 108 k-points): 14 s on 16 vCPUs (Intel Xeon).", "Our DFT code, r²SCAN single point with band energies (10 atoms, 196 k-points, bands at 4 k-points): 5 s on 4 vCPUs (AMD EPYC).", "Our DFT code, r²SCAN DFPT Γ-point phonons, permittivity and Born charges with their ground state (10 atoms, 5×5×5 k-mesh, further k-points of its own for the field's response): 28 s on 16 vCPUs (AMD EPYC).", "pydefect, finite-size charge corrections, 8 runs: 2 to 3 s each on 4 vCPUs, summing to 18 s.", "Its runs, timed or not, include those on the perfect crystal, and the semilocal search for the defect's structures."]}}